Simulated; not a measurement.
{"formula": "HgTiCl3", "space_group": "P-1", "property": "magnetic ground state among collinear orders", "method": {"name": "r²SCAN+U+rVV10 (U = 1.4 eV on Ti)", "program": "dft", "known_error": "On oxides and halides with a U in our tests, it told rightly whether a magnet has a net moment or is an antiferromagnet in 158 of 184, missed measured ordered moments by 0.3 μB on average, and gave an order to 10 of 11 that really have none. Its competing phases and elements may have used any of our builds. Put on one zero, their energies agreed within 0.13 meV per atom in nine of ten, but about one magnetic run in fifty ended in another state."}, "notes": ["The moments are spins alone, and a site's is that within a sphere whose radius is about 0.4 of its atom's shortest bond.", "The values with spin–orbit coupling rest on a further run, with no atom moved and the spins started along c. All the others leave it out.", "In our tests on five chlorides and bromides, the gap in r²SCAN with a U was up to 1.5 eV too narrow.", "A U can give moments to a compound with one d electron that really has none, as it does the metal SrVO₃, and VO₂, whose ions really pair.", "With a U, an order of the d orbitals can distort a crystal far more than it really does."], "caution": "Some of these results are doubtful; see the notes after them.", "values": {"magnetic_order": "antiferromagnetic", "kind_of_order_is_decided_in_this_method": true, "net_moment_μB_per_formula_unit": 0.0, "site_moments_μB": {"Ti": [0.81, -0.81]}, "with_spin_orbit": {"sizes_of_spin_moments_μB": {"Ti": 0.81}}, "without_it_on_the_same_k_points": {"sizes_of_spin_moments_μB": {"Ti": 0.81}}, "list_of_orders": [{"order": "the ground state's order (spins opposed in all of the Ti–Ti pairs at 3.53 Å, none at 3.58 Å and all at 8.85 Å)", "energy_meV_per_magnetic_atom": -3.5}, {"order": "spins opposed in all of the Ti–Ti pairs at 3.53 Å, none at 3.58 Å and none at 8.85 Å", "energy_meV_per_magnetic_atom": -3.5}, {"order": "spins opposed in all of the Ti–Ti pairs at 3.53 Å, half at 3.58 Å and none at 8.85 Å", "energy_meV_per_magnetic_atom": -3.0}, {"order": "spins opposed in all of the Ti–Ti pairs at 3.53 Å, half at 3.58 Å and all at 8.85 Å", "energy_meV_per_magnetic_atom": -3.0}, {"order": "parallel spins", "energy_meV_per_magnetic_atom": 0}]}, "structure": {"cell": {"a": 6.058, "b": 6.167, "c": 9.422, "alpha": 71.97, "beta": 73.83, "gamma": 60.7}, "sites": [["Hg", "2i", 0.164, 0.1674, 0.009], ["Ti", "2i", 0.3395, 0.3208, 0.5005], ["Cl", "2i", 0.047, 0.4053, 0.3441], ["Cl", "2i", 0.3069, 0.9426, 0.6616], ["Cl", "2i", 0.3993, 0.7015, 0.3428]], "relaxed_in": "r²SCAN+U+rVV10 (U = 1.4 eV on Ti)", "starting_structure": "a calculated one from the Alexandria database"}, "ground_state": {"method": "r²SCAN+U+rVV10", "program": "dft", "energy_above_hull_meV_per_atom": 85}, "notes_on_the_results": {"notes": ["By their coarse meshes of k-points, the list's energies can be several meV off.", "The crystal's relaxation began in space group R-3 with 10 atoms in the primitive cell, and didn't keep that symmetry.", "Spins are opposed in all of the Ti–Ti pairs at 3.45 Å and in none at 3.59 Å. The spins form (011) layers 1.8 to 3.2 Å apart, two up and two down.", "This is the lowest state found from 22 collinear starts. The list's distances and energies, per Ti, are from rougher runs with fewer k-points, on the structure relaxed from parallel spins. With the two compared states relaxed and with the full k-points, this state lies 7.4 meV per Ti below parallel spins. The list leaves out further states, from −2.7 up.", "The electrons with a U may settle in several states, and this is the lowest that a search found in this cell. The orbitals with a U have less symmetry than the starting structure, and the atoms were free to follow. A run that starts from free atoms' orbitals, with high parallel spins, ends instead in another insulating state. Before DFT's relaxation, which may have begun from a structure that a learned potential had relaxed, that lies 2 meV per atom above the lowest state that a search of the orbitals finds."]}}